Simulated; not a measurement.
{"formula": "Ru(NH3)4(HSO3)2", "space_group": "P2_1/c", "property": "orbital make-up of the electronic states", "method": {"name": "r²SCAN+rVV10, with Löwdin's projections of the states", "program": "our DFT code", "known_error": "In our tests on 61 crystals, our DFT code and VASP agreed within 0.05 eV on a centre and 1 point on a share nine times in ten, but another choice of orbitals often changes a share by 10 to 60% of itself, and typically moves a centre by 0.1 eV, or by 0.3 for an early metal's d and 0.7 for a metal's p."}, "notes": ["Our DFT code projects the states on free atoms' orbitals, made orthogonal by Löwdin's method, and our own script averages over energy, so counts and shares are approximate.", "A shell's centre is the mean energy of the middle 80% of its filled states, over all its element's atoms, and its marks are the means around their 10% and 90% points. Its count includes its share of the bonds, so a formally empty shell has one too.", "What a shell has below the lowest energy that is counted, as in the 2s bands of N, O and F, is left out, so its count can be short.", "Energies are from the valence-band top, and states are counted down to −12 eV. A shell may have gaps between its marks, so its centre is a mean and needn't be a level. Weight in a distant band can pull a mark far out, and the centre too.", "The shares of the highest filled and the lowest empty state are means over any states that are degenerate with them. Those within 0.3 eV can differ, since a flatter band nearby can outweigh that state.", "The rest of the states lies in shells that aren't named, such as most elements' outer s, or in no orbital, as between the atoms. At the lowest empty state it is so large that the named shells are a poor description. Most metals' empty p shells aren't projected on, so their neighbours' counts and shares take in part of that weight.", "The remaining notes are on the crystal's structure and ground state.", "In a crystal of molecules, the gap in r²SCAN+rVV10 was typically 35 to 45% narrower than by G₀W₀ in our tests."], "structure": {"cell": {"a": 6.148, "b": 6.864, "c": 11.573, "beta": 115.68}, "sites": [["Ru", "2a", 0, 0, 0], ["O", "4e", 0.0507, 0.0956, 0.6425], ["O", "4e", 0.2998, 0.7175, 0.3726], ["O", "4e", 0.3217, 0.6103, 0.0575], ["N", "4e", 0.1735, 0.1878, 0.9176], ["N", "4e", 0.3162, 0.0082, 0.1786], ["H", "4e", 0.0906, 0.1814, 0.3845], ["H", "4e", 0.1776, 0.1194, 0.8404], ["H", "4e", 0.2234, 0.5327, 0.0903], ["H", "4e", 0.3299, 0.1367, 0.2251], ["H", "4e", 0.3469, 0.2193, 0.9808], ["H", "4e", 0.3204, 0.5982, 0.7415], ["H", "4e", 0.4711, 0.501, 0.6673], ["S", "4e", 0.1412, 0.7398, 0.9358]], "relaxed_in": "r²SCAN+rVV10", "starting_structure": "a measured one from the Crystallography Open Database"}, "values": {"filled_shells": {"Ru 4d": {"electrons_per_atom": 7.0, "centre_eV": -1.38, "lower_mark_eV": -5.9, "upper_mark_eV": 0.0}, "O 2p": {"electrons_per_atom": 4.7, "centre_eV": -4.82, "lower_mark_eV": -8.6, "upper_mark_eV": -2.8}, "N 2p": {"electrons_per_atom": 4.3, "centre_eV": -6.8, "lower_mark_eV": -8.7, "upper_mark_eV": -3.7}, "H 1s": {"electrons_per_atom": 0.4, "centre_eV": -8.06, "lower_mark_eV": -9.1, "upper_mark_eV": -5.6}, "S 3p": {"electrons_per_atom": 1.9, "centre_eV": -7.54, "lower_mark_eV": -9.7, "upper_mark_eV": -3.1}}, "shares_within_0.3_eV_of_the_valence_band_top_percent": {"Ru 4d": 94, "H 1s": 4, "N 2p": 1, "O 2p": 1, "the rest": 1}, "shares_within_0.3_eV_of_the_conduction_band_bottom_percent": {"Ru 4d": 28, "H 1s": 24, "O 2p": 5, "S 3p": 2, "N 2p": 2, "the rest": 39}, "shares_of_the_highest_filled_state_percent": {"Ru 4d": 93, "H 1s": 4, "O 2p": 1, "N 2p": 1}, "shares_of_the_lowest_empty_state_percent": {"Ru 4d": 28, "H 1s": 27, "O 2p": 3, "N 2p": 1, "the rest": 41}}, "ground_state": {"method": "r²SCAN+rVV10", "program": "our DFT code", "energy_above_hull_meV_per_atom": 64, "magnetic_order": "none"}, "run_times": {"this_property": ["Our DFT code, r²SCAN+rVV10 single point with density of states (54 atoms, 48 k-points, 432-point k-mesh for the density of states): 2.4 min on 16 vCPUs (Intel Xeon)."]}}